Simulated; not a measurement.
{"formula": "Li3MnCr2Se6", "space_group": "C2/m", "property": "band gap", "method": {"name": "HSE06, without phonons or spin–orbit coupling", "program": "dft", "known_error": "In our tests HSE06 and r²SCAN disagreed on which magnets are half-metals, as on Co₂MnSi and Co₂FeSi, and we have no test of one spin's gap against measurement."}, "notes": ["HSE06 exaggerates a metal's splitting of the spins, and can make a half-metal of one that really has no such gap, or no moments.", "The calculation keeps the crystal's symmetry, so it could miss a gap that needs orbitals or charges to order, or atoms to pair.", "The remaining notes are on the crystal's structure and ground state.", "Without a U, r²SCAN can turn an insulating sulfide or selenide with moments into a metal, as r²SCAN did GaV₄S₈ in our tests, though most such metals had no gap in HSE06 either.", "r²SCAN can give a metal moments that are too large, or that the real one lacks, and can choose the wrong order."], "values": {"band_gap_eV": 0.0, "gap_of_one_spin_eV": 2.51}, "structure": {"cell": {"a": 6.427, "b": 11.154, "c": 6.622, "beta": 109.05}, "sites": [["Li", "2a", 0, 0, 0], ["Li", "4g", 0, 0.337, 0], ["Mn", "2d", 0, 0.5, 0.5], ["Cr", "4h", 0, 0.1669, 0.5], ["Se", "4i", 0.2367, 0, 0.7258], ["Se", "8j", 0.2458, 0.3304, 0.7272]], "relaxed_in": "r²SCAN", "starting_structure": "a calculated one from the Alexandria database"}, "ground_state": {"method": "r²SCAN", "program": "dft", "energy_above_hull_meV_per_atom": 25, "band_gap_eV": 0.0, "magnetic_order": "ferromagnetic"}, "notes_on_the_results": {"notes": ["It is a half-metal in HSE06: the minority spin has a gap of 2.51 eV, with the Fermi level about 0.4 eV above the gap's lower edge.", "In r²SCAN it is a half-metal too.", "The remaining notes are on the crystal's structure and ground state.", "The ground state's Fermi level lies about 0.7 eV below a gap of about 0.4 eV, with 1 hole between them for every 12 atoms."]}, "run_times": {"this_property": ["HSE06 single point with band energies, 2 runs (12 atoms, 80 k-points, bands at 10 k-points, spin-polarised): 2.0 to 2.1 min each on 16 vCPUs (Intel Xeon).", "PBEsol+U single point, 6 runs (12 atoms, 18 k-points, spin-polarised): 12 to 21 s each on 4 vCPUs (Intel Xeon), summing to 1.7 min.", "PBEsol+U search for the lowest filling of the orbitals (12 atoms, 18 k-points, spin-polarised, light settings): 21 s on 4 vCPUs (Intel Xeon).", "Together these used 74 vCPU-minutes."]}}